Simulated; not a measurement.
{"formula": "Mn2Ru3Al", "space_group": "Cmmm", "property": "orbital make-up of the electronic states", "method": {"name": "r²SCAN, with Löwdin's projections of the states", "program": "our DFT code", "known_error": "In our tests on 61 crystals, our DFT code and VASP agreed within 0.05 eV on a centre and 1 point on a share nine times in ten, but another choice of orbitals often changes a share by 10 to 60% of itself, and typically moves a centre by 0.1 eV, or by 0.3 for an early metal's d and 0.7 for a metal's p."}, "notes": ["Our DFT code projects the states on free atoms' orbitals, made orthogonal by Löwdin's method, and our own script averages over energy, so counts and shares are approximate.", "A shell's centre is the mean energy of the middle 80% of its filled states, over all its element's atoms, and its marks are the means around their 10% and 90% points. Its count includes its share of the bonds, so a formally empty shell has one too.", "Energies are from the Fermi level, and states are counted down to −12 eV, or −17 for Al 3p. A shell may have gaps between its marks, so its centre is a mean and needn't be a level. Weight in a distant band can pull a mark far out, and the centre too.", "Densities of states are of both spins, and are converged to about 5%, except beside narrow peaks and in dips. Those at the Fermi level are averaged over about 0.1 eV, so beside a steep edge they take in its tail.", "The rest of the states lies in shells that aren't named, such as most elements' outer s, or in no orbital, as between the atoms. Most metals' empty p shells aren't projected on, so their neighbours' counts and shares take in part of that weight.", "The remaining notes are on the crystal's structure and ground state.", "r²SCAN can give a metal moments that are too large, or that the real one lacks, and can choose the wrong order.", "r²SCAN's large moments on Mn made several metals' volumes over 5% too large in our tests."], "structure": {"cell": {"a": 4.211, "b": 12.619, "c": 3.004}, "sites": [["Mn", "4i", 0, 0.3327, 0], ["Ru", "2c", 0.5, 0, 0.5], ["Ru", "4j", 0, 0.1671, 0.5], ["Al", "2a", 0, 0, 0]], "relaxed_in": "r²SCAN", "starting_structure": "a calculated one from the Alexandria database"}, "values": {"filled_shells": {"Mn 3d": {"electrons_per_atom": 5.5, "centre_eV": -2.79, "lower_mark_eV": -4.7, "upper_mark_eV": -0.9}, "Ru 4d": {"electrons_per_atom": 7.5, "centre_eV": -2.52, "lower_mark_eV": -4.8, "upper_mark_eV": -0.7}, "Al 3p": {"electrons_per_atom": 2.2, "centre_eV": -3.54, "lower_mark_eV": -6.3, "upper_mark_eV": -0.8}}, "states_at_the_fermi_level_per_eV_per_atom": 0.64, "mean_states_per_eV_per_atom_in_ranges_from_the_fermi_level": {"−1.5 to 0 eV": 1.21, "−0.3 to 0 eV": 0.67, "0 to 0.3 eV": 0.52, "0 to 1.5 eV": 0.55}, "shares_at_the_fermi_level_percent": {"Ru 4d": 60, "Mn 3d": 23, "Al 3p": 5, "the rest": 11}, "states_at_the_fermi_level_per_eV_per_atom_of_its_element": {"Mn 3d": 0.44, "Ru 4d": 0.78, "Al 3p": 0.19}}, "ground_state": {"method": "r²SCAN", "program": "our DFT code", "energy_above_hull_meV_per_atom": 23, "magnetic_order": "antiferromagnetic"}, "notes_on_the_results": {"notes": ["Within 1.5 eV of the Fermi level the density of states, per eV and atom and averaged over about 0.1 eV, is highest (1.72) at −1.05 eV. It stays above half of that from −2.43 to −0.43 eV, which reaches beyond those 1.5 eV. Within 1.5 eV of the Fermi level it is lowest (0.40) at +0.30 eV."]}, "run_times": {"this_property": ["Our DFT code, r²SCAN single point with density of states (12 atoms, 324 k-points, 2,112-point k-mesh for the density of states, spin-polarised): 45 s on 16 vCPUs (AMD EPYC)."]}}